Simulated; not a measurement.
{"material": "amorphous Si₀.₈Ti₀.₂O₂ on monolayer MoSe₂", "family": "amorphous insulators on monolayer channels", "design": {"channel": "MoSe2", "host": "Si", "guest": "Ti", "share": 0.2, "nitrogen": 0}, "what": "one periodic stack of amorphous Si₀.₈Ti₀.₂O₂ and monolayer MoSe₂, with two interfaces", "formula": "Mo12Ti9H8O94Se24Si36", "method": "A stack is periodic, with one perfect trigonal prismatic sheet of 12 formula units between the two faces of a film of the insulator. The film was melted and quenched alone by the learned potential PET-MAD, with every mass set to 25 u, and four hydrogens on each face, which extra anions balance (two H₂O in an oxide). Restraints kept it within 21 Å, the anions apart, and each hydrogen on an anion near its face. That potential, with D3's dispersion, laid the sheet on the film and set the stack's height. Then r²SCAN+rVV10 relaxed its atoms for up to about eight steps at Γ, and r²SCAN at one other k-point lined up the sheet and the film's middle by the potentials at their atoms. The insulator's edges are medians over 6 cells of the glass alone, which PET-MAD quenched and r²SCAN relaxed. They are from PBE0 with 1/ε∞ of exact exchange, in one snapshot of PET-MAD's zero-point and 300 K vibrations. The sheet is cut from the 2H crystal, as r²SCAN+rVV10 relaxes that. Its edges are the free sheet's in HSE06, each moved as spin–orbit coupling moves r²SCAN's. The code is our DFT code, but for the crystal, the spin–orbit shifts and the glass's ε∞, which are VASP's. VASP is version 6.6.1, in our patched build r9 for the channel, and its unpatched build for the permittivity. Stacks and cells of the glass are tested by their structures, with limits of our own, and those that fail are left out of the means. A stack fails if its film flew apart in the melt, if its film is polarised, if it holds a molecule of N₂, or if it partly crystallised. A cell of the glass fails for either of the last two reasons, and also counts as partly crystallised if neighbouring cations' bond-order vectors q₆ overlap by over 0.5 on average. One with a bond between two anions is also run in r²SCAN on 2×2×2 k-points, and fails unless it has a gap of at least 0.5 eV there. Any that fail several tests are counted under only one. The method's own check against measurements was made without these tests. A film counts as polarised if its ions' formal charges, such as −2 for O, add up to a dipole of over 15 e Å, or if its potential varies by over 1 eV with depth. That potential is r²SCAN's at the atoms, less the bulk glass's, averaged over each of six layers 3 Å deep, and without the part that the two surfaces share in the median of this design's films.", "check_against_measurements": {"summary": "This method failed its check, against 20 barriers for holes by photoemission on MoS₂ and WS₂ of one or more layers. A change of insulator was 1.31 eV off (root mean square), where 0.5 was allowed and predicting no change gives 1.28. The values were 1.0 eV off, and the worst, one each of TiO₂ and ZnO, 2.5 eV. Three changes of channel on silica were 0.95 eV off, against 0.57. Six conduction edges by internal photoemission were from 0.4 eV too low to 1.4 eV too high. These figures are from before hydrogen was tethered to the anions in the melt. The channel's gap, which the barrier for electrons subtracts, is unchecked, as are the density, the permittivity and the bonds.", "properties": {}}, "caveats": ["A stack has a gap if r²SCAN gives it over 0.3 eV at its one k-point. The others are averaged in, and the mean is unsound if they are the majority.", "By our own rule, a cell is partly crystallised if its cations' strongest Bragg peak is over half a perfect crystal's. Glassy ones have 0.15 to 0.4 of it, and some lie between.", "The hybrid's gaps of these glasses can miss those of real films by about 2 eV either way. Silica's is 9.9 eV against a measured 8.9 (Afanas'ev and Stesmans, 2000).", "The quick quench leaves defects in some films, such as molecules of water, or silicon with under four anions."], "caution": "Some of these results are doubtful; see the notes after them.", "this_stack": {"electron_barrier_ev": 1.087, "hole_barrier_ev": 4.871, "r2scan_gap_at_one_k_point_ev": 1.699}, "mean_of_all_stacks": {"electron_barrier_ev": 1.491, "hole_barrier_ev": 4.467, "percent_with_a_gap": 100.0}, "stacks_in_the_mean": "12 of 16", "partly_crystallised": false, "strongest_bragg_peak_of_the_cations": 0.202, "closest_pair_across_without_hydrogen": {"atoms": "Se–O", "angstrom": 3.11}, "hydrogens_on_no_anion": 0, "oxygens_with_two_or_more_hydrogens": 1, "silicons_with_under_four_anions": 1, "quench_ps": 13.8, "structure_from_learned_potential": {"lattice_angstrom": [[11.46, 0.0, 0.0], [-5.73, 9.924, 0.0], [0.0, 0.0, 27.641]], "sites_fractional": [["Mo", 0.1593, 0.6614, 0.0653], ["Se", 0.8271, 0.3297, 0.0049], ["Se", 0.8252, 0.3274, 0.1245], ["Mo", 0.3259, 0.9949, 0.0646], ["Se", 0.9927, 0.6621, 0.0059], ["Se", 0.9924, 0.6611, 0.1253], ["Mo", 0.1596, 0.1613, 0.065], ["Se", 0.8258, 0.8275, 0.0062], ["Se", 0.8255, 0.829, 0.1252], ["Mo", 0.3269, 0.4947, 0.0657], ["Se", 0.9933, 0.1617, 0.005], ["Se", 0.9927, 0.1619, 0.1249], ["Mo", 0.4924, 0.8278, 0.065], ["Se", 0.1613, 0.4951, 0.006], ["Se", 0.1589, 0.4944, 0.1252], ["Mo", 0.4926, 0.3277, 0.0648], ["Se", 0.1583, 0.994, 0.0051], ["Se", 0.1604, 0.9955, 0.1249], ["Mo", 0.6585, 0.6614, 0.0655], ["Se", 0.3262, 0.3284, 0.0052], ["Se", 0.3263, 0.3273, 0.1249], ["Mo", 0.8263, 0.9953, 0.065], ["Se", 0.4924, 0.6609, 0.0056], ["Se", 0.4924, 0.6625, 0.1254], ["Mo", 0.6591, 0.1617, 0.0641], ["Se", 0.3254, 0.8272, 0.0049], ["Se", 0.326, 0.8288, 0.1246], ["Mo", 0.8256, 0.495, 0.0652], ["Se", 0.492, 0.1614, 0.0045], ["Se", 0.4931, 0.1611, 0.1243], ["Mo", 0.9928, 0.8285, 0.0657], ["Se", 0.6592, 0.4956, 0.0052], ["Se", 0.6584, 0.4941, 0.125], ["Mo", 0.993, 0.3282, 0.065], ["Se", 0.6592, 0.9939, 0.0047], ["Se", 0.6592, 0.9961, 0.1238], ["Si", 0.2633, 0.8458, 0.6302], ["O", 0.5509, 0.5081, 0.6604], ["O", 0.0788, 0.7646, 0.3242], ["O", 0.4919, 0.3219, 0.7745], ["O", 0.6367, 0.9625, 0.6695], ["O", 0.4173, 0.4288, 0.5625], ["O", 0.5102, 0.8564, 0.2177], ["Si", 0.4402, 0.994, 0.4398], ["O", 0.2109, 0.73, 0.8518], ["O", 0.4368, 0.9319, 0.8178], ["Si", 0.1056, 0.8304, 0.5417], ["O", 0.4203, 0.4709, 0.823], ["Si", 0.1268, 0.0744, 0.3929], ["O", 0.9334, 0.4369, 0.4891], ["O", 0.7285, 0.2857, 0.4226], ["O", 0.2713, 0.1475, 0.3659], ["O", 0.2355, 0.2234, 0.7897], ["O", 0.6598, 0.7183, 0.4279], ["O", 0.0855, 0.92, 0.3958], ["O", 0.0684, 0.5475, 0.2869], ["O", 0.3005, 0.8598, 0.424], ["O", 0.6157, 0.9454, 0.5642], ["Si", 0.5709, 0.2409, 0.606], ["O", 0.4373, 0.5477, 0.3849], ["Si", 0.4922, 0.6319, 0.8339], ["O", 0.4871, 0.6762, 0.533], ["O", 0.4222, 0.2262, 0.6091], ["Si", 0.0357, 0.1569, 0.5913], ["O", 0.694, 0.6254, 0.5573], ["O", 0.1991, 0.3571, 0.3955], ["O", 0.67, 0.993, 0.7805], ["Si", 0.2958, 0.7207, 0.4089], ["O", 0.9502, 0.7626, 0.5593], ["O", 0.8826, 0.4225, 0.6772], ["Si", 0.3685, 0.521, 0.5333], ["Si", 0.6642, 0.8394, 0.6738], ["O", 0.208, 0.896, 0.586], ["O", 0.8344, 0.412, 0.3293], ["O", 0.029, 0.1144, 0.3639], ["O", 0.9569, 0.2417, 0.5976], ["O", 0.8679, 0.7089, 0.8148], ["O", 0.9087, 0.9822, 0.7943], ["O", 0.8393, 0.6855, 0.4725], ["O", 0.6145, 0.189, 0.8025], ["O", 0.1267, 0.4467, 0.6544], ["O", 0.1529, 0.9145, 0.7667], ["Si", 0.6053, 0.0555, 0.5308], ["O", 0.833, 0.6215, 0.6595], ["Si", 0.4106, 0.2194, 0.3957], ["O", 0.895, 0.3204, 0.2488], ["Si", 0.948, 0.81, 0.8606], ["Si", 0.5555, 0.0375, 0.7826], ["Si", 0.8228, 0.7338, 0.526], ["O", 0.7904, 0.8564, 0.522], ["O", 0.3884, 0.6787, 0.815], ["O", 0.1253, 0.7169, 0.5153], ["Si", 0.8833, 0.5534, 0.7002], ["O", 0.1888, 0.5913, 0.4393], ["Ti", 0.6414, 0.8037, 0.5594], ["O", 0.3284, 0.4711, 0.4779], ["Si", 0.2443, 0.5615, 0.6216], ["O", 0.289, 0.1892, 0.5269], ["Si", 0.0577, 0.6308, 0.8679], ["Ti", 0.7436, 0.8862, 0.7765], ["O", 0.1961, 0.2425, 0.606], ["O", 0.7791, 0.0148, 0.2374], ["O", 0.246, 0.515, 0.5659], ["Ti", 0.8427, 0.2698, 0.4621], ["O", 0.0179, 0.3296, 0.3324], ["Ti", 0.9549, 0.3202, 0.6564], ["Si", 0.7619, 0.6614, 0.4204], ["O", 0.0319, 0.1044, 0.5365], ["O", 0.5812, 0.1638, 0.5593], ["O", 0.4752, 0.2356, 0.8666], ["Si", 0.0102, 0.7707, 0.3747], ["Ti", 0.6897, 0.556, 0.6193], ["O", 0.378, 0.4504, 0.7307], ["O", 0.5218, 0.6531, 0.8917], ["O", 0.7689, 0.0974, 0.3275], ["Si", 0.8293, 0.5536, 0.8041], ["O", 0.4839, 0.9644, 0.3023], ["Si", 0.3749, 0.3626, 0.7785], ["O", 0.9613, 0.5462, 0.8226], ["O", 0.7885, 0.5106, 0.7482], ["O", 0.2614, 0.7597, 0.7567], ["O", 0.6366, 0.7274, 0.8076], ["O", 0.2637, 0.6977, 0.351], ["Si", 0.4227, 0.8653, 0.2577], ["O", 0.0258, 0.6657, 0.7216], ["Si", 0.3412, 0.4282, 0.4228], ["O", 0.9487, 0.2399, 0.4231], ["Si", 0.1614, 0.806, 0.7324], ["O", 0.5948, 0.806, 0.349], ["O", 0.8547, 0.7359, 0.3732], ["Ti", 0.706, 0.3753, 0.3748], ["O", 0.0553, 0.5253, 0.9077], ["Si", 0.3322, 0.2707, 0.5775], ["O", 0.6764, 0.7779, 0.6235], ["O", 0.2083, 0.8719, 0.6796], ["Ti", 0.6072, 0.9726, 0.3473], ["O", 0.3796, 0.5925, 0.6501], ["O", 0.0694, 0.958, 0.8477], ["Ti", 0.0502, 0.6002, 0.4663], ["Si", 0.1648, 0.6942, 0.3079], ["O", 0.7004, 0.4415, 0.8342], ["O", 0.5617, 0.0183, 0.4027], ["Si", 0.9491, 0.3961, 0.3001], ["O", 0.8325, 0.82, 0.8928], ["Ti", 0.1048, 0.0399, 0.7854], ["O", 0.2246, 0.6914, 0.6214], ["O", 0.9645, 0.0333, 0.6304], ["O", 0.4973, 0.0253, 0.7278], ["O", 0.6932, 0.5049, 0.4072], ["O", 0.6103, 0.1811, 0.6529], ["O", 0.48, 0.9775, 0.4939], ["Si", 0.3241, 0.7746, 0.8104], ["Si", 0.54, 0.0274, 0.6722], ["Si", 0.1432, 0.0915, 0.5034], ["O", 0.4237, 0.94, 0.6336], ["O", 0.5677, 0.7163, 0.7103], ["O", 0.5324, 0.2671, 0.3572], ["Si", 0.9521, 0.0528, 0.6882], ["O", 0.4151, 0.1188, 0.4357], ["O", 0.1233, 0.9424, 0.5029], ["O", 0.4441, 0.7498, 0.4243], ["O", 0.8073, 0.9105, 0.7053], ["O", 0.0098, 0.6594, 0.4108], ["Si", 0.4638, 0.5604, 0.6896], ["Si", 0.5374, 0.7049, 0.3952], ["O", 0.6785, 0.3996, 0.6026], ["O", 0.7471, 0.1335, 0.5027], ["Si", 0.0458, 0.261, 0.378], ["O", 0.4121, 0.338, 0.4274], ["O", 0.1341, 0.1275, 0.4481], ["O", 0.0016, 0.7238, 0.8915], ["O", 0.0679, 0.0574, 0.72], ["O", 0.2629, 0.7768, 0.2617], ["Si", 0.5702, 0.2975, 0.8191], ["O", 0.9299, 0.1818, 0.6956], ["H", 0.6829, 0.9584, 0.2283], ["H", 0.8748, 0.2288, 0.2444], ["H", 0.8151, 0.9549, 0.2359], ["H", 0.7928, 0.0749, 0.2959], ["H", 0.6174, 0.7019, 0.8987], ["H", 0.9751, 0.4383, 0.908], ["H", 0.8582, 0.9115, 0.9005], ["H", 0.4417, 0.2901, 0.8804]]}, "structure_after_r2scan": {"lattice_angstrom": [[11.46, 0.0, 0.0], [-5.73, 9.924, 0.0], [0.0, 0.0, 27.641]], "sites_fractional": [["Mo", 0.1674, 0.6896, 0.0681], ["Se", 0.8356, 0.3579, 0.0073], ["Se", 0.8336, 0.3562, 0.1275], ["Mo", 0.3339, 0.0231, 0.0673], ["Se", 0.0015, 0.6902, 0.0081], ["Se", 0.0007, 0.6894, 0.1283], ["Mo", 0.1675, 0.1894, 0.0678], ["Se", 0.8347, 0.857, 0.0085], ["Se", 0.8337, 0.857, 0.1281], ["Mo", 0.3348, 0.5231, 0.0681], ["Se", 0.0013, 0.1902, 0.0076], ["Se", 0.001, 0.1901, 0.128], ["Mo", 0.5007, 0.8563, 0.0676], ["Se", 0.1693, 0.5237, 0.0083], ["Se", 0.1678, 0.523, 0.1283], ["Mo", 0.501, 0.3564, 0.0675], ["Se", 0.1667, 0.0225, 0.0074], ["Se", 0.1683, 0.0233, 0.128], ["Mo", 0.6668, 0.6894, 0.0679], ["Se", 0.3341, 0.3565, 0.0076], ["Se", 0.3346, 0.3558, 0.1279], ["Mo", 0.8343, 0.0242, 0.0678], ["Se", 0.5007, 0.6895, 0.0078], ["Se", 0.5008, 0.6901, 0.128], ["Mo", 0.6676, 0.1904, 0.0668], ["Se", 0.3334, 0.8555, 0.0074], ["Se", 0.3345, 0.8572, 0.1276], ["Mo", 0.8343, 0.5237, 0.0677], ["Se", 0.5002, 0.1897, 0.007], ["Se", 0.5013, 0.1896, 0.1273], ["Mo", 0.0015, 0.8566, 0.0682], ["Se", 0.6677, 0.5237, 0.0074], ["Se", 0.6672, 0.5226, 0.1278], ["Mo", 0.0014, 0.3569, 0.0679], ["Se", 0.6674, 0.0226, 0.0071], ["Se", 0.6668, 0.0244, 0.1269], ["Si", 0.2603, 0.8375, 0.6298], ["O", 0.5488, 0.5017, 0.6595], ["O", 0.08, 0.7583, 0.3237], ["O", 0.4879, 0.3138, 0.7724], ["O", 0.6371, 0.9572, 0.6686], ["O", 0.4155, 0.4231, 0.5628], ["O", 0.5219, 0.8619, 0.2208], ["Si", 0.4393, 0.9857, 0.439], ["O", 0.2065, 0.7215, 0.8502], ["O", 0.4334, 0.9233, 0.8169], ["Si", 0.1049, 0.8242, 0.5409], ["O", 0.4185, 0.4638, 0.8214], ["Si", 0.1255, 0.0675, 0.3923], ["O", 0.9319, 0.4303, 0.4891], ["O", 0.7255, 0.2808, 0.4225], ["O", 0.2699, 0.1397, 0.3652], ["O", 0.2312, 0.2159, 0.7886], ["O", 0.6594, 0.7129, 0.4265], ["O", 0.0834, 0.9127, 0.3954], ["O", 0.0678, 0.5406, 0.2857], ["O", 0.2999, 0.8518, 0.4227], ["O", 0.6137, 0.9396, 0.5641], ["Si", 0.5665, 0.2327, 0.6057], ["O", 0.4363, 0.5392, 0.3843], ["Si", 0.4895, 0.6247, 0.8327], ["O", 0.4859, 0.6697, 0.5325], ["O", 0.4183, 0.219, 0.6093], ["Si", 0.0326, 0.1482, 0.5908], ["O", 0.6931, 0.6187, 0.5561], ["O", 0.1975, 0.3505, 0.3955], ["O", 0.6687, 0.9876, 0.7794], ["Si", 0.2946, 0.7122, 0.408], ["O", 0.9494, 0.758, 0.5582], ["O", 0.8769, 0.4115, 0.6758], ["Si", 0.367, 0.5146, 0.5328], ["Si", 0.6624, 0.8327, 0.6732], ["O", 0.2068, 0.8893, 0.5854], ["O", 0.8358, 0.4085, 0.3297], ["O", 0.0281, 0.1087, 0.3637], ["O", 0.9527, 0.232, 0.5969], ["O", 0.8617, 0.7014, 0.8134], ["O", 0.9087, 0.9782, 0.7926], ["O", 0.839, 0.6807, 0.4714], ["O", 0.6102, 0.1812, 0.8007], ["O", 0.1232, 0.4373, 0.6533], ["O", 0.1455, 0.9009, 0.7663], ["Si", 0.6008, 0.0478, 0.5303], ["O", 0.8309, 0.6127, 0.6579], ["Si", 0.4095, 0.2113, 0.3948], ["O", 0.8906, 0.314, 0.2488], ["Si", 0.9411, 0.7999, 0.86], ["Si", 0.5519, 0.029, 0.7818], ["Si", 0.8212, 0.7276, 0.525], ["O", 0.7886, 0.8503, 0.5213], ["O", 0.3853, 0.6703, 0.8131], ["O", 0.1245, 0.7101, 0.5148], ["Si", 0.8804, 0.544, 0.6989], ["O", 0.1888, 0.5832, 0.4391], ["Ti", 0.6401, 0.7985, 0.5588], ["O", 0.3281, 0.4634, 0.4775], ["Si", 0.2404, 0.5532, 0.6206], ["O", 0.288, 0.1843, 0.5265], ["Si", 0.0537, 0.6224, 0.867], ["Ti", 0.7424, 0.8808, 0.7766], ["O", 0.1928, 0.2356, 0.6056], ["O", 0.786, 0.032, 0.2382], ["O", 0.2429, 0.5079, 0.5647], ["Ti", 0.8402, 0.2643, 0.4615], ["O", 0.0167, 0.3252, 0.3326], ["Ti", 0.9514, 0.3104, 0.6557], ["Si", 0.7608, 0.6549, 0.4193], ["O", 0.0304, 0.0963, 0.5359], ["O", 0.5739, 0.1543, 0.5587], ["O", 0.4693, 0.2251, 0.8642], ["Si", 0.0104, 0.7635, 0.374], ["Ti", 0.6869, 0.548, 0.6183], ["O", 0.3732, 0.4423, 0.7292], ["O", 0.5182, 0.6472, 0.8902], ["O", 0.7702, 0.0887, 0.3285], ["Si", 0.8252, 0.5464, 0.803], ["O", 0.4809, 0.9584, 0.3049], ["Si", 0.371, 0.3546, 0.7774], ["O", 0.9579, 0.5408, 0.8208], ["O", 0.7858, 0.5048, 0.7467], ["O", 0.2595, 0.7513, 0.7553], ["O", 0.6332, 0.719, 0.8054], ["O", 0.2607, 0.6865, 0.3505], ["Si", 0.4258, 0.8632, 0.2588], ["O", 0.0248, 0.6541, 0.7192], ["Si", 0.3402, 0.4202, 0.4223], ["O", 0.9471, 0.234, 0.423], ["Si", 0.1577, 0.7958, 0.7315], ["O", 0.5911, 0.7967, 0.3475], ["O", 0.8543, 0.727, 0.3721], ["Ti", 0.7047, 0.3699, 0.3738], ["O", 0.0547, 0.5174, 0.9057], ["Si", 0.3297, 0.2646, 0.5774], ["O", 0.6758, 0.7719, 0.6228], ["O", 0.2054, 0.8647, 0.6789], ["Ti", 0.6074, 0.9649, 0.3478], ["O", 0.3765, 0.5845, 0.6485], ["O", 0.0632, 0.9484, 0.8468], ["Ti", 0.0507, 0.5928, 0.4658], ["Si", 0.1651, 0.687, 0.3067], ["O", 0.6956, 0.4333, 0.8325], ["O", 0.5645, 0.0112, 0.404], ["Si", 0.9479, 0.3901, 0.2993], ["O", 0.8215, 0.8064, 0.8904], ["Ti", 0.1021, 0.0305, 0.7852], ["O", 0.2198, 0.6825, 0.6205], ["O", 0.9618, 0.0238, 0.6297], ["O", 0.493, 0.0149, 0.7269], ["O", 0.6894, 0.4976, 0.407], ["O", 0.6058, 0.1723, 0.6522], ["O", 0.4751, 0.9674, 0.4937], ["Si", 0.3204, 0.7657, 0.8094], ["Si", 0.5371, 0.0186, 0.6716], ["Si", 0.1428, 0.0853, 0.5029], ["O", 0.4211, 0.929, 0.6332], ["O", 0.5627, 0.7091, 0.7087], ["O", 0.5314, 0.2595, 0.3562], ["Si", 0.951, 0.0432, 0.6878], ["O", 0.4142, 0.1107, 0.4347], ["O", 0.1248, 0.9368, 0.502], ["O", 0.4427, 0.7412, 0.4236], ["O", 0.8049, 0.902, 0.7048], ["O", 0.0103, 0.6526, 0.4104], ["Si", 0.46, 0.5526, 0.6886], ["Si", 0.5357, 0.6969, 0.3938], ["O", 0.6747, 0.3911, 0.6012], ["O", 0.7423, 0.1276, 0.502], ["Si", 0.0443, 0.2549, 0.3777], ["O", 0.4102, 0.3292, 0.4267], ["O", 0.1339, 0.1211, 0.4475], ["O", 0.9965, 0.7147, 0.8902], ["O", 0.0676, 0.0471, 0.7187], ["O", 0.266, 0.7717, 0.2618], ["Si", 0.5656, 0.2895, 0.8174], ["O", 0.9299, 0.1734, 0.6949], ["H", 0.6909, 0.9697, 0.2284], ["H", 0.8527, 0.2179, 0.2445], ["H", 0.841, 0.0062, 0.2196], ["H", 0.7956, 0.0657, 0.2968], ["H", 0.6137, 0.6939, 0.8976], ["H", 0.9695, 0.445, 0.9169], ["H", 0.8512, 0.8746, 0.9152], ["H", 0.4411, 0.2795, 0.8814]]}, "definitions": "The barrier for holes is the channel's valence edge less the insulator's, and that for electrons is the insulator's conduction edge less the channel's. By our own rule, the glass's valence edge passes over one filled level for every 20 anions, which in oxides usually puts it 0.2 to 0.7 eV under the highest, and with nitrogen can put it further. Its conduction edge passes over up to as many empty levels that are spread over fewer than ten atoms.", "notes_on_the_results": {"caveats": ["The barriers rest on the dipoles of the film's faces, which the potential and the assumed amount of hydrogen set, and the standard errors leave that out. The potential feels no long-range field, and nothing keeps a film unpolarised. So a stack's barriers are for the film's middle, between faces whose own can differ by up to 1 eV in the stacks that count. An insulator that is grown on a sheet may meet it quite differently, and its screening of the sheet's gap isn't included."]}, "run_times": ["r²SCAN and HSE06 on the channel in our DFT code, 2 runs (3 to 12 atoms): 10 to 58 s each on 16 vCPUs (AMD EPYC).", "melt, quench and vibrations of the glass with PET-MAD, 6 runs (120 atoms): 1,881 to 2,859 s each on 4 vCPUs (AMD EPYC).", "r²SCAN relaxation of the glass in our DFT code, 6 runs (120 atoms): 203 to 392 s each on 16 vCPUs (AMD EPYC).", "levels of the glass in our DFT code, once with HSE06 and twice with dielectric-dependent PBE0, 6 runs (120 atoms): 291 to 526 s each on 16 vCPUs (AMD EPYC, Intel Xeon).", "melt and quench of the film with PET-MAD, 16 runs (147 atoms): 1,664 to 4,268 s each on 4 vCPUs (AMD EPYC).", "relaxation of the sheet on the film with PET-MAD and D3, 16 runs (183 atoms): 338 to 1,310 s each on 4 vCPUs (AMD EPYC).", "r²SCAN+rVV10 relaxation of the stack in our DFT code, 16 runs (183 atoms): 90 to 190 s each on 16 vCPUs (AMD EPYC, Intel Xeon)."]}